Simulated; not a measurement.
{"formula": "MgZr2Ti", "space_group": "P4/mmm", "property": "surface energy and work function", "of": {"face": "(0 0 1)", "terminations": ["Zr, with Ti at 2.10 Å beneath it as cut", "Mg, with Zr at 2.60 Å beneath it as cut"]}, "method": {"name": "r²SCAN on a slab", "program": "dft", "known_error": "In our r²SCAN tests, work functions were 0.2 eV too low on average and up to 0.7 (37 faces of 16 crystals), and five elements' mean surface energies within 21% of measurement; compounds' are untested."}, "notes": ["The surface stress is rough: in our test on one face of a metal, it went from 0.8 to 1.9 N/m with the mesh and the thickness.", "The cut breaks 43.4 Mg–Zr (3.37 Å) bonds per nm², for the two new faces together.", "The slab's two sides differ, so its energy and stress are their means, and any pair of numbers is in the order of the terminations.", "The slab is bare and stoichiometric. A learned potential (PET-OMat) chose its cut and starting positions, from which r²SCAN relaxed it, with its middle held. A reconstruction may have been missed, and no other thickness was tried."], "structure": {"cell": {"a": 3.036, "c": 9.397}, "sites": [["Mg", "1a", 0, 0, 0], ["Zr", "2h", 0.5, 0.5, 0.2764], ["Ti", "1b", 0, 0, 0.5]], "relaxed_in": "r²SCAN", "starting_structure": "a calculated one from the Alexandria database", "slab": {"atoms": 8, "thickness_A": 18.8, "surface_cell": {"a": 3.04, "b": 3.04, "gamma": 90.0}}}, "values": {"mean_surface_energy_J_per_m2": 1.26, "work_function_eV": [3.92, 3.49], "mean_tensile_surface_stress_averaged_over_directions_N_per_m": -0.3, "outer_atoms_move_out_from_slab_middle_A": [{"Zr": -0.08}, {"Mg": -0.2}]}, "ground_state": {"method": "r²SCAN", "program": "dft", "energy_above_hull_meV_per_atom": 18, "magnetic_order": "none"}, "run_times": {"this_property": ["The learned potential PET-OMat, first guess at the structure, which DFT may not use (4 atoms): 8 s on 4 vCPUs (AMD EPYC).", "The learned potential PET-OMat, screening and relaxations of candidate slabs, 3 runs (at most 112 atoms): from 32 s (1 face) to 2.7 min (14 faces) on 16 vCPUs (AMD EPYC), summing to 3.9 min.", "r²SCAN relaxation in a fixed cell (8 atoms, 144 k-points, cell with vacuum, 4 steps): 18 s on 4 vCPUs (Intel Xeon).", "r²SCAN relaxation in a fixed cell, 4 runs (cell with vacuum): from 41 s (20 atoms, 48 k-points, 5 steps) to 76 s (40 atoms, 24 k-points, 6 steps) on 16 vCPUs (AMD EPYC), summing to 3.5 min.", "r²SCAN single point, 6 runs: from 12 s (4 atoms, 2,268 k-points) to 72 s (8 atoms, 1,242 k-points) on 4 vCPUs (Intel Xeon), summing to 3.5 min.", "r²SCAN single point, 4 runs (cell with vacuum): from 36 s (20 atoms, 108 k-points) to 70 s (40 atoms, 54 k-points) on 16 vCPUs (AMD EPYC), summing to 3.4 min.", "Together these used 3.1 vCPU-hours.", "These runs were for 5 cuts of its faces together."]}}